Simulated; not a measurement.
{"formula": "CoTe2", "space_group": "Pa-3", "property": "orbital make-up of the electronic states", "method": {"name": "r²SCAN, with Löwdin's projections of the states", "program": "our DFT code", "known_error": "In our tests on 61 crystals, our DFT code and VASP agreed within 0.05 eV on a centre and 1 point on a share nine times in ten, but another choice of orbitals often changes a share by 10 to 60% of itself, and typically moves a centre by 0.1 eV, or by 0.3 for an early metal's d and 0.7 for a metal's p."}, "notes": ["Our DFT code projects the states on free atoms' orbitals, made orthogonal by Löwdin's method, and our own script averages over energy, so counts and shares are approximate.", "A shell's centre is the mean energy of the middle 80% of its filled states, over all its element's atoms, and its marks are the means around their 10% and 90% points. Its count includes its share of the bonds, so a formally empty shell has one too.", "Energies are from the Fermi level, and states are counted down to −12 eV, or −17 for Te 5s and Te 5p. A shell may have gaps between its marks, so its centre is a mean and needn't be a level. Weight in a distant band can pull a mark far out, and the centre too.", "Densities of states are of both spins, and are converged to about 5%, except beside narrow peaks and in dips. Those at the Fermi level are averaged over about 0.1 eV, so beside a steep edge they take in its tail.", "The rest of the states lies in shells that aren't named, such as most elements' outer s, or in no orbital, as between the atoms. Most metals' empty p shells aren't projected on, so their neighbours' counts and shares take in part of that weight.", "These states are calculated without spin–orbit coupling, which would split Te 5p.", "The remaining notes are on the crystal's structure and ground state.", "A real form can lie above another if it is made at high pressure or temperature. DFT can also misrank two forms, as r²SCAN puts rutile above anatase, and hcp Co above bcc.", "r²SCAN can give a metal moments that are too large, or that the real one lacks, and can choose the wrong order."], "structure": {"cell": {"a": 6.376}, "sites": [["Co", "4a", 0, 0, 0], ["Te", "8c", 0.3704, 0.3704, 0.3704]], "relaxed_in": "r²SCAN", "starting_structure": "a calculated one from the Materials Project"}, "values": {"filled_shells": {"Co 3d": {"electrons_per_atom": 7.9, "centre_eV": -1.92, "lower_mark_eV": -3.8, "upper_mark_eV": -1.0}, "Te 5s": {"electrons_per_atom": 1.9, "centre_eV": -12.04, "lower_mark_eV": -13.7, "upper_mark_eV": -7.8}, "Te 5p": {"electrons_per_atom": 4.2, "centre_eV": -3.92, "lower_mark_eV": -6.8, "upper_mark_eV": -1.5}}, "states_at_the_fermi_level_per_eV_per_atom": 0.27, "mean_states_per_eV_per_atom_in_ranges_from_the_fermi_level": {"−1.5 to 0 eV": 0.87, "−0.3 to 0 eV": 0.3, "0 to 0.3 eV": 0.32, "0 to 1.5 eV": 0.55}, "shares_at_the_fermi_level_percent": {"Te 5p": 59, "Co 3d": 33, "Te 5s": 4, "the rest": 4}, "states_at_the_fermi_level_per_eV_per_atom_of_its_element": {"Co 3d": 0.27, "Te 5s": 0.014, "Te 5p": 0.24}}, "ground_state": {"method": "r²SCAN", "program": "our DFT code", "energy_above_hull_meV_per_atom": 22, "magnetic_order": "ferromagnetic"}, "notes_on_the_results": {"notes": ["Within 1.5 eV of the Fermi level the density of states, per eV and atom and averaged over about 0.1 eV, is highest (2.24) at −1.05 eV. It stays above half of that from −1.68 to −0.93 eV, which reaches beyond those 1.5 eV. Within 1.5 eV of the Fermi level it is lowest (0.25) at +0.05 eV.", "The remaining notes are on the crystal's structure and ground state.", "The crystal lies 22 meV per atom above another structure of this formula, a measured one (COD 1011357) in space group Pnnm."]}, "run_times": {"this_property": ["Our DFT code, r²SCAN single point with density of states (12 atoms, 6×6×6 k-mesh, 11×11×11 k-mesh for the density of states, spin-polarised): 40 s on 16 vCPUs (AMD EPYC)."]}}